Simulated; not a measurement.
{"formula": "ZrVPd6", "space_group": "P4/mmm", "property": "magnetocrystalline anisotropy and orbital moments", "method": {"name": "r²SCAN with spin–orbit coupling, in the projected form, by second variation, summed by tetrahedra", "program": "dft", "known_error": "On 20 ferromagnetic metals in our tests, given their measured structures and orders, it had the measured easy direction for 16 and the anisotropy constant within a factor of two for 10, but another order can reverse its sign. r²SCAN has no unique form for spins that can tilt. On 60 random magnets with small cells, in the DFT code but with smearing, older PAW data and coarser k-meshes, the spin–orbit part in its multicollinear form, which we trust less, differed from the projected form's by a median of 21%, and had the other sign for 6. In the projected form, second variation came within 10% of self-consistent runs for 56 of the 58 of those that had both."}, "notes": ["The anisotropy is for 0 K, and includes the dipolar energy. We haven't tested the orbital moments against measurements.", "An element's sites are numbered as they come in the structure.", "The remaining notes are on the crystal's structure and ground state.", "r²SCAN can give a metal moments that are too large, or that the real one lacks, and can choose the wrong order."], "caution": "Some of these results are doubtful; see the notes after them.", "structure": {"cell": {"a": 3.951, "c": 7.864}, "sites": [["Zr", "1a", 0, 0, 0], ["V", "1b", 0, 0, 0.5], ["Pd", "1c", 0.5, 0.5, 0], ["Pd", "1d", 0.5, 0.5, 0.5], ["Pd", "4i", 0, 0.5, 0.2555]], "relaxed_in": "r²SCAN", "starting_structure": "a calculated one from the Alexandria database"}, "values": {"anisotropy_constant_MJ_per_m3": 0.007, "anisotropy_energy_meV_per_magnetic_atom": 0.0054, "easy_axis": "c", "direction_is_clear_of_the_k_point_error": false, "spin_magnetisation_T": 0.16, "orbital_moments_μB": {"spins along c": {"Zr": 0.002, "V": 0.0, "Pd1": 0.001, "Pd2": 0.013, "Pd3": 0.005}, "spins along a": {"Zr": 0.005, "V": -0.018, "Pd1": 0.002, "Pd2": 0.01, "Pd3": 0.005}}}, "ground_state": {"method": "r²SCAN", "program": "dft", "energy_above_hull_meV_per_atom": 6, "magnetic_order": "ferromagnetic"}, "notes_on_the_results": {"notes": ["Spin–orbit coupling is added to the collinear state by second variation. In r²SCAN the spin moments within atomic spheres are V 1.82, Pd2 −0.04 μB.", "The easy axis comes out as c. Spins at right angles to it, along a, cost 0.0054 meV per magnetic atom more, so K = 0.0070 MJ/m³, to within about 0.0146 from the k-points and how they are summed. K is too near its error, so which direction is easier isn't settled.", "In meV per magnetic atom, the energy along a less that along c is made of +0.0398 from spin–orbit coupling in second variation with smearing, −0.0224 from removing the smearing and −0.0121 from the dipolar fields between the atoms (without a sample's shape). Half the change in each element's spin–orbit energy is Zr −0.0017, V −0.0638, Pd +0.0922. That splits what two elements cause together equally between them, and would add up to the first part if second order were exact. The shares leave out what removing the smearing adds, so they are at best a rough guide to which element causes the anisotropy.", "Orbital moments are means over a site's atoms, projected on orthogonalised (Löwdin) atomic orbitals, in second variation, and positive where parallel to the atom's spin.", "The anisotropy field 2|K|/M would be 0.108 T and the hardness 0.57, but no field, magnetic hardness or energy product is given as a value, since K's sign isn't settled.", "The elements' parts nearly cancel, so second variation may be far off a self-consistent result.", "The dipolar part is summed over the spin density of the run without spin–orbit coupling. It leaves out each atom's field on itself, taking an atom to be all the points that lie nearest to it.", "In its projected form, r²SCAN sees the spin density only along the direction that is being tested, so a tilt of the spins away from that direction has no exchange field.", "The finest k-mesh has 3,456 points. The directions' energies are summed on it by tetrahedra, which have no smearing but converge more slowly with the k-mesh. The density, the spin and orbital moments and the elements' shares have a Gaussian smearing of 0.1 eV. The PAW data and the cutoff, of 429 eV, are the defaults of the DFT code."]}, "run_times": {"this_property": ["r²SCAN single point (8 atoms, 432 k-points, spin-polarised): 17 s on 4 vCPUs (Intel Xeon).", "NumPy and SciPy, dipolar sum over the spin density: 2 s on 4 vCPUs (Intel Xeon).", "r²SCAN single point with force-theorem magnetic anisotropy, continued from the converged state (8 atoms, 432 k-points, 3,456-point k-mesh for the non-self-consistent bands, spin-polarised): 2.0 min on 4 vCPUs (Intel Xeon).", "Together these used 9.5 vCPU-minutes."]}}